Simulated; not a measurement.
{"material": "amorphous Hf₀.₇Y₀.₃O₁.₁₃N₀.₄₈ on monolayer WSe₂", "family": "amorphous insulators on monolayer channels", "design": {"channel": "WSe2", "host": "Hf", "guest": "Y", "share": 0.3, "nitrogen": 0.3}, "what": "one cell of amorphous Hf₀.₇Y₀.₃O₁.₁₃N₀.₄₈", "formula": "Hf28Y12N20O44", "method": "Quenched from the melt with the learned potential PET-MAD, which also gave the vibrations, and relaxed with its cell in r²SCAN (our DFT code). The gap with vibrations is from one snapshot, so its difference from the gap at rest is noisy. A gap is at Γ. It passes over one filled level for every 20 anions, and up to as many empty ones that are spread over fewer than ten atoms. The optical permittivity is from r²SCAN in VASP.", "check_against_measurements": {"summary": "This method failed its check, against 20 barriers for holes by photoemission on MoS₂ and WS₂ of one or more layers. A change of insulator was 1.31 eV off (root mean square), where 0.5 was allowed and predicting no change gives 1.28. The values were 1.0 eV off, and the worst, one each of TiO₂ and ZnO, 2.5 eV. Three changes of channel on silica were 0.95 eV off, against 0.57. Six conduction edges by internal photoemission were from 0.4 eV too low to 1.4 eV too high. These figures are from before hydrogen was tethered to the anions in the melt. The channel's gap, which the barrier for electrons subtracts, is unchecked, as are the density, the permittivity and the bonds.", "properties": {}}, "caveats": ["By our own rule, a cell is partly crystallised if its cations' strongest Bragg peak is over half a perfect crystal's. Glassy ones have 0.15 to 0.4 of it, and some lie between.", "The hybrid's gaps of these glasses can miss those of real films by about 2 eV either way. Silica's is 9.9 eV against a measured 8.9 (Afanas'ev and Stesmans, 2000)."], "quench_ps": 14.1, "partly_crystallised": false, "density_g_cm3": 8.043, "optical_permittivity_zz": 4.864, "gap_ev": {"r2scan": 3.364, "hse06": 4.162, "dielectric_dependent_pbe0": 4.551, "dielectric_dependent_pbe0_with_vibrations": 4.19}, "cations": {"Hf": {"anions_around": 5.964, "median_bond_angstrom": 2.131}, "Y": {"anions_around": 6.417, "median_bond_angstrom": 2.332}}, "largest_force_left_ev_angstrom": 0.031, "structure_from_learned_potential": {"lattice_angstrom": [[11.342, 0.0, 0.0], [0.0, 11.342, 0.0], [0.0, 0.0, 11.342]], "sites_fractional": [["Hf", 0.4389, 0.9518, 0.3508], ["Hf", 0.4626, 0.2454, 0.2498], ["O", 0.3678, 0.758, 0.6733], ["Y", 0.0597, 0.3057, 0.9296], ["O", 0.9519, 0.2531, 0.5649], ["O", 0.835, 0.9673, 0.7199], ["N", 0.3769, 0.9183, 0.9759], ["Hf", 0.4513, 0.7265, 0.526], ["O", 0.6274, 0.8393, 0.995], ["Y", 0.7858, 0.8004, 0.8683], ["Hf", 0.6932, 0.2522, 0.0602], ["O", 0.2674, 0.4791, 0.2258], ["Y", 0.5792, 0.139, 0.5381], ["Y", 0.6407, 0.5244, 0.9501], ["Hf", 0.4358, 0.0126, 0.8338], ["Hf", 0.8871, 0.0843, 0.5616], ["O", 0.5182, 0.6277, 0.0563], ["O", 0.8918, 0.68, 0.74], ["O", 0.9035, 0.4816, 0.5913], ["N", 0.8833, 0.3477, 0.3397], ["O", 0.9587, 0.0779, 0.3867], ["Hf", 0.465, 0.7989, 0.0844], ["Hf", 0.2141, 0.8093, 0.2793], ["N", 0.2818, 0.9802, 0.7542], ["Hf", 0.8013, 0.3439, 0.5129], ["O", 0.799, 0.9391, 0.4865], ["N", 0.4144, 0.5493, 0.5373], ["Y", 0.7411, 0.1097, 0.8254], ["Y", 0.1877, 0.5712, 0.0587], ["O", 0.0151, 0.4537, 0.8278], ["O", 0.7486, 0.173, 0.4429], ["N", 0.3171, 0.7056, 0.1626], ["O", 0.5926, 0.9975, 0.738], ["O", 0.1271, 0.4772, 0.4514], ["Hf", 0.9648, 0.0572, 0.0609], ["O", 0.0478, 0.0235, 0.6007], ["Hf", 0.4003, 0.3214, 0.9582], ["Hf", 0.6778, 0.8833, 0.61], ["O", 0.9341, 0.1303, 0.8999], ["O", 0.9019, 0.581, 0.2238], ["N", 0.2407, 0.386, 0.986], ["N", 0.1092, 0.1521, 0.1282], ["Hf", 0.2857, 0.1715, 0.6746], ["Hf", 0.2841, 0.4082, 0.425], ["O", 0.6145, 0.3445, 0.5462], ["N", 0.637, 0.2805, 0.8882], ["O", 0.673, 0.7507, 0.7286], ["Hf", 0.7172, 0.6829, 0.3586], ["O", 0.5358, 0.9396, 0.5117], ["O", 0.1329, 0.215, 0.7649], ["N", 0.7871, 0.7976, 0.2337], ["O", 0.1532, 0.5678, 0.6805], ["O", 0.0989, 0.8807, 0.4146], ["Hf", 0.9046, 0.7197, 0.1086], ["O", 0.2407, 0.6643, 0.8882], ["Hf", 0.2057, 0.3062, 0.1631], ["Hf", 0.7648, 0.6117, 0.6304], ["O", 0.5523, 0.6195, 0.3105], ["N", 0.2752, 0.9739, 0.2469], ["N", 0.6412, 0.7258, 0.5153], ["Hf", 0.2568, 0.047, 0.0826], ["N", 0.3355, 0.8087, 0.4191], ["N", 0.4557, 0.4427, 0.8269], ["Hf", 0.8904, 0.4077, 0.1703], ["O", 0.1008, 0.8169, 0.7572], ["O", 0.0547, 0.4136, 0.1108], ["O", 0.0323, 0.6658, 0.9872], ["O", 0.749, 0.1946, 0.6559], ["O", 0.8875, 0.7241, 0.4396], ["Hf", 0.5578, 0.4857, 0.4506], ["Y", 0.335, 0.5721, 0.7333], ["Hf", 0.8331, 0.1759, 0.2889], ["Y", 0.0482, 0.0204, 0.7883], ["O", 0.2572, 0.3251, 0.5854], ["N", 0.3585, 0.1996, 0.1085], ["O", 0.8581, 0.0123, 0.2082], ["O", 0.2744, 0.0655, 0.5295], ["N", 0.4594, 0.402, 0.3345], ["N", 0.8688, 0.2314, 0.1098], ["O", 0.6992, 0.0741, 0.017], ["O", 0.7885, 0.6518, 0.9858], ["N", 0.542, 0.8993, 0.216], ["Hf", 0.0482, 0.6326, 0.8056], ["Hf", 0.7038, 0.9267, 0.1276], ["Hf", 0.438, 0.5397, 0.1961], ["Y", 0.9597, 0.5466, 0.4093], ["N", 0.7423, 0.5219, 0.4472], ["O", 0.738, 0.4286, 0.0822], ["O", 0.4748, 0.1242, 0.3755], ["O", 0.6429, 0.2093, 0.2248], ["N", 0.2566, 0.2595, 0.3308], ["O", 0.8754, 0.8895, 0.0187], ["Hf", 0.2274, 0.8472, 0.8854], ["Hf", 0.5735, 0.3495, 0.7364], ["N", 0.1217, 0.9633, 0.9756], ["O", 0.0359, 0.7973, 0.2175], ["Hf", 0.9231, 0.88, 0.35], ["Y", 0.2091, 0.8823, 0.5862], ["Y", 0.1561, 0.0953, 0.3786], ["Y", 0.0745, 0.3877, 0.6408], ["O", 0.6839, 0.4973, 0.7324], ["O", 0.3673, 0.1692, 0.864], ["O", 0.4625, 0.2113, 0.6677], ["O", 0.4999, 0.3934, 0.0959]]}, "structure_after_r2scan": {"lattice_angstrom": [[11.228, -0.158, 0.214], [-0.158, 11.384, 0.123], [0.214, 0.123, 11.393]], "sites_fractional": [["Hf", 0.4353, 0.9561, 0.3444], ["Hf", 0.4567, 0.2501, 0.2633], ["O", 0.3697, 0.7578, 0.6559], ["Y", 0.0717, 0.3044, 0.929], ["O", 0.942, 0.2517, 0.5805], ["O", 0.8618, 0.9926, 0.7207], ["N", 0.3811, 0.9247, 0.9604], ["Hf", 0.4485, 0.7189, 0.5059], ["O", 0.6374, 0.8503, 0.988], ["Y", 0.7976, 0.8003, 0.8667], ["Hf", 0.6917, 0.2443, 0.0612], ["O", 0.2666, 0.4857, 0.2317], ["Y", 0.5678, 0.1283, 0.5483], ["Y", 0.6348, 0.5271, 0.9521], ["Hf", 0.4317, 0.0407, 0.8215], ["Hf", 0.9098, 0.0815, 0.5577], ["O", 0.5266, 0.6436, 0.0575], ["O", 0.897, 0.6718, 0.7415], ["O", 0.904, 0.4795, 0.5881], ["N", 0.8741, 0.3426, 0.3444], ["O", 0.9644, 0.0816, 0.3854], ["Hf", 0.4669, 0.8123, 0.0743], ["Hf", 0.2154, 0.8087, 0.2711], ["N", 0.2787, 0.9887, 0.7463], ["Hf", 0.7912, 0.3389, 0.5254], ["O", 0.8144, 0.9269, 0.4969], ["N", 0.4014, 0.5443, 0.5336], ["Y", 0.7418, 0.1106, 0.8236], ["Y", 0.1896, 0.5757, 0.0602], ["O", 0.0184, 0.4519, 0.8311], ["O", 0.7513, 0.1588, 0.4671], ["N", 0.3203, 0.7087, 0.1557], ["O", 0.5969, 0.0036, 0.7197], ["O", 0.1216, 0.4787, 0.4536], ["Hf", 0.9635, 0.0617, 0.0635], ["O", 0.0832, 0.0538, 0.5954], ["Hf", 0.4039, 0.3233, 0.9657], ["Hf", 0.6705, 0.8715, 0.5974], ["O", 0.9397, 0.1392, 0.9049], ["O", 0.8564, 0.5756, 0.2303], ["N", 0.2421, 0.3937, 0.9937], ["N", 0.1126, 0.1578, 0.1244], ["Hf", 0.2614, 0.1564, 0.6431], ["Hf", 0.2807, 0.4165, 0.4214], ["O", 0.5901, 0.3304, 0.546], ["N", 0.5987, 0.2464, 0.8993], ["O", 0.6857, 0.7537, 0.7278], ["Hf", 0.7208, 0.6695, 0.3532], ["O", 0.5356, 0.9269, 0.4981], ["O", 0.1343, 0.218, 0.7625], ["N", 0.7866, 0.7982, 0.2383], ["O", 0.1582, 0.5693, 0.6815], ["O", 0.0964, 0.8833, 0.4106], ["Hf", 0.901, 0.7158, 0.1101], ["O", 0.2401, 0.67, 0.8835], ["Hf", 0.2048, 0.3122, 0.1694], ["Hf", 0.7688, 0.6084, 0.6299], ["O", 0.5468, 0.628, 0.3185], ["N", 0.2799, 0.9741, 0.2331], ["N", 0.6388, 0.7122, 0.518], ["Hf", 0.2656, 0.0619, 0.0654], ["N", 0.3303, 0.8061, 0.4087], ["N", 0.461, 0.4445, 0.8277], ["Hf", 0.8839, 0.4044, 0.1699], ["O", 0.0993, 0.8221, 0.758], ["O", 0.0536, 0.4256, 0.1297], ["O", 0.0303, 0.6611, 0.9901], ["O", 0.725, 0.2334, 0.6812], ["O", 0.8839, 0.7142, 0.4408], ["Hf", 0.5519, 0.4784, 0.4583], ["Y", 0.3406, 0.5748, 0.7343], ["Hf", 0.8258, 0.1739, 0.2968], ["Y", 0.0507, 0.0276, 0.7914], ["O", 0.2506, 0.3198, 0.5744], ["N", 0.3622, 0.2157, 0.122], ["O", 0.8618, 0.0093, 0.2168], ["O", 0.2937, 0.0473, 0.5028], ["N", 0.4615, 0.411, 0.3304], ["N", 0.8701, 0.2305, 0.1219], ["O", 0.7301, 0.0741, 0.0204], ["O", 0.7854, 0.6554, 0.9882], ["N", 0.5414, 0.9075, 0.2068], ["Hf", 0.0524, 0.6308, 0.8082], ["Hf", 0.7103, 0.9246, 0.1274], ["Hf", 0.4405, 0.5511, 0.1954], ["Y", 0.9553, 0.5387, 0.4031], ["N", 0.7378, 0.5107, 0.4567], ["O", 0.7497, 0.4153, 0.0529], ["O", 0.4836, 0.1236, 0.38], ["O", 0.643, 0.2128, 0.2279], ["N", 0.2609, 0.2612, 0.3347], ["O", 0.8834, 0.883, 0.0233], ["Hf", 0.2283, 0.8544, 0.8824], ["Hf", 0.5733, 0.3373, 0.7417], ["N", 0.1233, 0.9704, 0.9737], ["O", 0.0366, 0.7686, 0.2255], ["Hf", 0.9229, 0.8719, 0.3518], ["Y", 0.2151, 0.8751, 0.5811], ["Y", 0.1628, 0.0865, 0.3655], ["Y", 0.0723, 0.392, 0.6421], ["O", 0.6868, 0.4875, 0.732], ["O", 0.3405, 0.1591, 0.9097], ["O", 0.4382, 0.1885, 0.6875], ["O", 0.5049, 0.4154, 0.0886]]}, "run_times": ["r²SCAN and HSE06 on the channel in our DFT code, 2 runs (3 to 12 atoms): 24 to 45 s each on 16 vCPUs (AMD EPYC, Intel Xeon).", "melt, quench and vibrations of the glass with PET-MAD, 6 runs (104 atoms): 1,529 to 2,790 s each on 4 vCPUs (AMD EPYC).", "r²SCAN relaxation of the glass in our DFT code, 6 runs (104 atoms): 143 to 904 s each on 16 vCPUs (AMD EPYC, Intel Xeon).", "levels of the glass in our DFT code, once with HSE06 and twice with dielectric-dependent PBE0, 6 runs (104 atoms): 432 to 828 s each on 16 vCPUs (AMD EPYC, Intel Xeon).", "melt and quench of the film with PET-MAD, 16 runs (134 atoms): 1,832 to 3,941 s each on 4 vCPUs (AMD EPYC).", "relaxation of the sheet on the film with PET-MAD and D3, 16 runs (170 atoms): 437 to 946 s each on 4 vCPUs (AMD EPYC).", "r²SCAN+rVV10 relaxation of the stack in our DFT code, 16 runs (170 atoms): 100 to 447 s each on 16 vCPUs (AMD EPYC, Intel Xeon)."]}